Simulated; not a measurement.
{"formula": "K2Na3OsO6", "space_group": "C2/m", "property": "Mössbauer parameters", "of": {"nucleus": "189Os"}, "method": {"name": "r²SCAN", "program": "dft", "known_error": "These runs use the DFT code's usual PAW data, as the ground state did."}, "notes": ["The parameters are for atoms at rest. Velocities are for the γ ray of 36.2 keV. The coupling is eQVzz, for the ground level's tabulated quadrupole moment Q of +860 mb (Stone, IAEA, INDC(NDS)-0833, 2021).", "The hyperfine field rests on the calculated magnetic order, leaves out its orbital and dipolar parts, which can be as large, and isn't given as a value. It has hardly been tested at this nucleus, and may be several times off.", "The isomer shift is against a source of ¹⁸⁹Ir, from the density at the nucleus by a straight line that is fitted to the measured shifts of 5 sites. So few sites, none of them in an alloy, make the known error itself unsure, and three of them are complex ions, which we calculated in salts of our own choice. We haven't compared this nucleus's calculated couplings with measured ones.", "Spin–orbit coupling is left out, which can move the gradients at and beside Os. In our tests it moved some heavy elements' by next to nothing, and Bi's in Bi₂Se₃ by over half.", "The gradients are those of the magnetic state, whose order, uneven filling of the orbitals or slight distortion can give a site a gradient or an asymmetry that the structure's symmetry forbids.", "The gradient at Os depends on how its open d shell is filled, which spin–orbit coupling, left out here, can change. In our tests on four salts of Fe with nearly degenerate d orbitals, the splittings were mostly 1.6 to 3 times too large.", "The remaining notes are on the crystal's structure and ground state.", "The magnetic orders were compared without spin–orbit coupling, which is strong on Os, and can change which is lowest.", "r²SCAN can choose the wrong magnetic order, or give one to a crystal that really has none."], "caution": "The crystal's structure or ground state is in some doubt; see the notes after the results.", "values": {"sites": {"Os": {"isomer_shift_mm_per_s": -1.78, "quadrupole_coupling_mm_per_s": 10.92, "Vzz_1e21_V_per_m2": 15.3, "asymmetry": 0.42, "Vzz_axis": "at 13° to its shortest bond (to O)", "contact_hyperfine_field_T": null}}}, "structure": {"cell": {"a": 6.147, "b": 10.796, "c": 5.583, "beta": 112.29}, "sites": [["K", "4g", 0, 0.1699, 0], ["Na", "2c", 0, 0, 0.5], ["Na", "4h", 0, 0.3484, 0.5], ["Os", "2b", 0, 0.5, 0], ["O", "4i", 0.3164, 0, 0.1972], ["O", "8j", 0.1984, 0.3751, 0.2261]], "relaxed_in": "r²SCAN", "starting_structure": "a calculated one from the Alexandria database"}, "ground_state": {"method": "r²SCAN", "program": "dft", "energy_above_hull_meV_per_atom": 47, "magnetic_order": "antiferromagnetic"}, "notes_on_the_results": {"notes": ["At Os the calculation gives a contact hyperfine field of size 33.1 T.", "By Löwdin's projections in the DFT code, Os's d orbitals hold 5.49 electrons, and dxy + dx²−y² − (dxz + dyz)/2 − dz² is +0.40, with z along the axis of Vzz. These counts move charge from anions to cations, so they compare only between sites with like neighbours, and to about 0.03 electron. A positive imbalance makes Vzz more positive, but uneven p orbitals, which aren't counted, often outweigh it.", "The remaining notes are on the crystal's structure and ground state.", "Without a U, the gap in r²SCAN of a compound with moments on an open d shell can be several times too narrow."]}, "run_times": {"this_property": ["r²SCAN single point with electric field gradients (24 atoms, 320 k-points, spin-polarised): 34 s on 16 vCPUs (Intel Xeon).", "r²SCAN single point (24 atoms, 320 k-points, spin-polarised): 1.9 min on 16 vCPUs (Intel Xeon).", "Together these used 40 vCPU-minutes."]}}